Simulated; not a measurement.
{"formula": "WSeS", "space_group": "P-3m1", "property": "point defect", "of": {"defect": "N on S's site"}, "method": {"name": "HSE06 supercell at one k-point, with the atoms held where r²SCAN+rVV10 left them after a search in PBEsol, and corrected for its size", "program": "VASP 6.6.1, with our DFT code for the band gap and the permittivities, and pydefect 0.10.1 for the correction", "known_error": "Only two deep acceptors' levels were checked, which were 0.06 and 0.13 eV deeper than measured."}, "notes": ["Charges from +1 to −1 were calculated, in a supercell of 54 atoms whose images lie 9.7 Å apart. There, at one mean-value k-point, away from Γ, VASP relaxed six defect structures with PBEsol, and then, with r²SCAN+rVV10, the best at each charge that the defect held. A relaxation stops, often at its first step in the second functional, once it is predicted to gain under 4 meV more in the first or 8 meV in the second, and that gain is counted. One that runs out of steps may have up to 50 meV left. The size correction (after Kumagai and Oba) uses a static permittivity of 5.9 to 14.1 by axis.", "Only the nearest neighbours are listed, so longer bonds may be left out."], "caution": "Some of these results are doubtful; see the notes after them.", "values": {"host_band_gap_eV": 1.39, "stable_charges": [0, -1], "transition_levels": [{"charges": "0/-1", "above_valence_band_eV": null, "below_conduction_band_eV": null}]}, "structure": {"cell": {"a": 3.234, "c": 12.83}, "sites": [["W", "2d", "1/3", "2/3", 0.2402], ["Se", "2d", "1/3", "2/3", 0.6274], ["S", "2d", "1/3", "2/3", 0.879]], "relaxed_in": "r²SCAN+rVV10", "starting_structure": "a calculated one from the Materials Project"}, "ground_state": {"method": "r²SCAN+rVV10", "program": "our DFT code", "energy_above_hull_meV_per_atom": 11, "magnetic_order": "none"}, "notes_on_the_results": {"notes": ["VASP then ran HSE06 on two of the defect's structures and on the perfect cell, with the atoms held. Those are the states that were stable in r²SCAN or might become so, and the hybrid hasn't tested any other charge. The valence-band top is the perfect cell's highest level, moved by r²SCAN's step from its k-point to the true top, and the gap of 1.4 eV is HSE06's by our DFT code. These values leave out spin–orbit coupling, which narrows the ground state's gap by 0.05 eV.", "A carrier is widely spread in the hybrid. In so small a cell its exchange with itself and the size correction then make its level too deep, so that isn't settled. In our tests such acceptors came out 0.15 to 0.35 eV deeper than measured.", "As the Fermi level rises through the gap, the defect's charge goes from 0 to −1. (0/−1) isn't settled, and came out 0.60 eV above the valence-band top and 0.79 eV below the conduction-band bottom. No positive state was found to be stable in the gap.", "Counting from the valence-band top, the study from r²SCAN+rVV10's energies, in the same gap, has (0/−1) at 0.32 eV.", "At a charge of −1, it has 3 W at 2.03 Å, where S had 3 W at 2.41 Å, and lies 0.5 Å off the site. At a charge of 0, with one unpaired electron and 63% of the atoms' spin on three W and one N, it has 3 W at 2.02 Å, where S had 3 W at 2.41 Å, and lies 0.5 Å off the site.", "At a charge of 0 a carrier has a wide orbital, which in so small a cell gains up to 0.13 eV too much by exchange with itself, so it may be bound that much less.", "The remaining notes are on the crystal's structure and ground state.", "Only estimates put some other structures of this formula higher, so one may still be lower. They rest on stored DFT results in VASP's r²SCAN+rVV10, shifted by a fit to the scale of our DFT code's r²SCAN+rVV10. Only the shift depends on structures that a learned potential relaxed.", "At its size, the gap in r²SCAN+rVV10 is typically 20 to 40% too narrow, by our tests, and can be under half the real one."]}, "run_times": {"this_property": ["Our DFT code, r²SCAN single point, 2 runs (6 atoms): 6 s (98 k-points) and 8 s (432 k-points) on 4 vCPUs (AMD EPYC).", "Our DFT code, r²SCAN single point with band energies, 4 runs (6 atoms): from 5 s (225 k-points, bands at 4 k-points) to 11 s (98 k-points, bands at 96 k-points) on 4 vCPUs (AMD EPYC), summing to 30 s.", "Our DFT code, HSE06 single point with band energies (6 atoms, 225 k-points, bands at 4 k-points): 71 s on 16 vCPUs (Intel Xeon).", "Our DFT code, r²SCAN DFPT Γ-point phonons, permittivity and Born charges with their ground state (6 atoms, 225 k-points, further k-points of its own for the field's response): 32 s on 4 vCPUs (AMD EPYC 9R45).", "pydefect, finite-size charge corrections, 10 runs: 2 to 4 s each on 4 vCPUs (AMD EPYC), summing to 25 s.", "Its runs, timed or not, include those on the perfect crystal, and the semilocal search for the defect's structures."]}}